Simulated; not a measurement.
{"formula": "RbKReH9", "space_group": "Pnma", "property": "electric field gradients and quadrupole couplings", "method": {"name": "r²SCAN", "program": "dft", "known_error": "In our tests on 74 crystals, 83 quadrupole couplings of various elements lay typically 10% from the measured ones, and within 25% four times in five, though small ones can be far off."}, "notes": ["The gradients are for atoms at rest. Vzz is the tensor's principal value of largest size. A coupling is the size of eQVzz/h, for the isotope's tabulated quadrupole moment Q (Stone, IAEA, INDC(NDS)-0833, 2021). A site's number counts its element's sites in the structure's order. The gradients are calculated with harder PAW data than usual, which can change the gradients at elements other than Re by about a tenth.", "Spin–orbit coupling is left out, which can move the gradients at and beside Re. In our tests it moved some heavy elements' by next to nothing, and Bi's in Bi₂Se₃ by over half.", "Our tests had no ²H.", "The remaining notes are on the crystal's structure and ground state.", "The gap in r²SCAN is typically 20 to 30% too narrow, by our tests."], "values": {"sites": {"Rb": {"Vzz_1e21_V_per_m2": -4.26, "asymmetry": 0.08, "isotope": "87Rb", "quadrupole_coupling_size_MHz": 13.7, "highest_NQR_line_MHz": 6.87}, "K": {"Vzz_1e21_V_per_m2": 0.34, "asymmetry": 0.05, "isotope": "39K", "quadrupole_coupling_size_MHz": 0.489, "highest_NQR_line_MHz": 0.244}, "Re": {"Vzz_1e21_V_per_m2": -3.05, "asymmetry": 0.41, "Vzz_axis": "towards a neighbouring H", "isotope": "187Re", "quadrupole_coupling_size_MHz": 143, "highest_NQR_line_MHz": 41.6}, "H1": {"Vzz_1e21_V_per_m2": 1.28, "asymmetry": 0.09, "isotope": "2H", "quadrupole_coupling_size_MHz": 0.089, "highest_NQR_line_MHz": 0.069}, "H2": {"Vzz_1e21_V_per_m2": 1.24, "asymmetry": 0.07, "isotope": "2H", "quadrupole_coupling_size_MHz": 0.086, "highest_NQR_line_MHz": 0.066}, "H3": {"Vzz_1e21_V_per_m2": 1.29, "asymmetry": 0.02, "isotope": "2H", "quadrupole_coupling_size_MHz": 0.089, "highest_NQR_line_MHz": 0.067}, "H4": {"Vzz_1e21_V_per_m2": 1.21, "asymmetry": 0.03, "isotope": "2H", "quadrupole_coupling_size_MHz": 0.084, "highest_NQR_line_MHz": 0.063}, "H5": {"Vzz_1e21_V_per_m2": 1.16, "asymmetry": 0.03, "isotope": "2H", "quadrupole_coupling_size_MHz": 0.08, "highest_NQR_line_MHz": 0.061}, "H6": {"Vzz_1e21_V_per_m2": 1.22, "asymmetry": 0.06, "isotope": "2H", "quadrupole_coupling_size_MHz": 0.084, "highest_NQR_line_MHz": 0.064}}}, "structure": {"cell": {"a": 9.423, "b": 5.678, "c": 11.677}, "sites": [["Rb", "4c", 0.1355, 0.25, 0.0706], ["K", "4c", 0.0422, 0.25, 0.6608], ["Re", "4c", 0.2396, 0.25, 0.3751], ["H", "4c", 0.0644, 0.25, 0.3546], ["H", "4c", 0.3154, 0.25, 0.5054], ["H", "4c", 0.3417, 0.25, 0.2584], ["H", "8d", 0.1341, 0.537, 0.8803], ["H", "8d", 0.1605, 0.0411, 0.4583], ["H", "8d", 0.1904, 0.0336, 0.2834]], "relaxed_in": "r²SCAN", "starting_structure": "a guess, made by putting other elements into another crystal's structure, and relaxing or resizing it with learned potentials"}, "ground_state": {"method": "r²SCAN", "program": "dft", "energy_above_hull_meV_per_atom": 10, "magnetic_order": "none"}, "notes_on_the_results": {"notes": ["By Löwdin's projections, Re's d orbitals hold 6.09 electrons, and dxy + dx²−y² − (dxz + dyz)/2 − dz² is −0.02, with z along the axis of Vzz. These counts move charge from anions to cations, so they compare only between sites with like neighbours, and to about 0.03 electron. A positive imbalance makes Vzz more positive, but uneven p orbitals, which aren't counted, often outweigh it."]}, "run_times": {"this_property": ["r²SCAN single point with electric field gradients (48 atoms, 60 k-points, 800 eV cutoff): 45 s on 16 vCPUs (Intel Xeon).", "r²SCAN single point (48 atoms, 60 k-points): 9 s on 16 vCPUs (AMD EPYC).", "Together these used 14 vCPU-minutes."]}}